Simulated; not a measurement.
{"formula": "Nb3AsTe3", "space_group": "P6_3/m", "property": "thermal expansion", "method": {"name": "the quasi-harmonic approximation to first order (Grüneisen's relation), by finite displacements in r²SCAN", "program": "The DFT code for the forces and stresses, with our own scripts for the phonons and their sums", "known_error": "In our test of r²SCAN on 24 metals, mostly elements, the mean coefficient near 300 K was typically 10% from the measured one, and nine in ten were within 27%, while along an axis r²SCAN and PBEsol differed by up to 7 × 10⁻⁶/K in seven metals, and by 17 in a layered one."}, "notes": ["The phonons are frozen waves at 3 special wavevectors, in supercells of up to 56 atoms, with the crystal pulled and pushed by up to 0.8%.", "The modes and the stiffness are kept as at 0 K, so above 300 K a real crystal's coefficient usually rises further than these do.", "The full quasi-harmonic approximation, which lets the crystal soften as it swells, is no surer than the first order. Here the full approximation takes each frequency as a straight line in the strain. In our test on seven cubic crystals, a fifth to a third of its rise over the first-order value came from that simplification.", "In our test, a finer set of wavevectors typically moved the Grüneisen parameter of a group of modes by under 0.1, but by up to 0.4, and its mean frequency by up to 6%.", "The listed modes are at the volume of 0 K, and their Grüneisen parameters are for pressure from all sides. A single mode's is less sure than a group's, above all at a low frequency.", "In a metal the axes are much less sure than their mean.", "Left out are defects, melting and other changes of phase, and any anharmonicity beyond the modes' shift with strain.", "A mean coefficient is over the directions, and at one temperature unless a range is named. The bulk moduli are Reuss's bound. Those at 0 and 300 K are the static lattice's at those temperatures' volumes, so they have only the softening that comes from swelling. The modes are grouped by frequency, and their Grüneisen parameters are weighted by heat capacity. Those, the thermal pressures and any compliances are at the volume of 0 K with zero-point motion, and the mean coefficient is the thermal pressure over three times the modulus there.", "Wavevectors q are in the reciprocal axes of the conventional cell.", "The values leave out spin–orbit coupling."], "caution": "Some of these results are doubtful; see the notes after them.", "structure": {"cell": {"a": 10.495, "c": 3.581}, "sites": [["Nb", "6h", 0.5043, 0.1256, 0.25], ["As", "2c", "1/3", "2/3", 0.25], ["Te", "6h", 0.3305, 0.2788, 0.25]], "relaxed_in": "r²SCAN", "starting_structure": "a calculated one from the Materials Project"}, "values": {"mean_linear_expansion_at_300_K_1e-6_per_K": 10.4, "expansion_by_axis_at_300_K_1e-6_per_K": {"a": 7.6, "b": 7.6, "c": 16.0}, "thermal_pressure_by_axis_at_300_K_MPa_per_K": {"a": 1.9, "b": 1.9, "c": 2.5}, "compliances_at_0_K_per_TPa": {"S11 + S12": 8.3, "S13": -3.35, "S33": 11.4}, "mean_linear_expansion_by_temperature_1e-6_per_K": {"100 K": 7.5, "200 K": 9.8, "300 K": 10.4, "400 K": 10.7, "500 K": 10.9, "700 K": 11.1, "1000 K": 11.5, "1300 K": null}, "mean_linear_expansion_from_300_to_1000_K_1e-6_per_K": 11.0, "fully_quasi_harmonic_expansion_at_300_K_1e-6_per_K": 11.0, "electrons_part_of_expansion_1e-6_per_K": 0.3, "mean_gruneisen_parameter_at_300_K": 1.32, "mean_frequency_by_third_of_the_modes_cm-1": {"lowest": 86, "middle": 155, "highest": 224}, "gruneisen_parameter_by_third_of_the_modes": {"lowest": 1.6, "middle": 1.2, "highest": 1.1}, "part_of_mean_expansion_by_third_of_the_modes_1e-6_per_K": {"lowest": 4.4, "middle": 3.1, "highest": 2.7}, "thermal_pressure_at_300_K_MPa_per_K": 2.1, "zero_point_swelling_percent_of_volume": 0.33, "volume_at_300_K_Å3_per_atom": 24.65, "density_at_300_K_g_per_cm3": 7.09, "static_bulk_modulus_GPa": 69, "bulk_modulus_at_0_K_GPa": 68, "bulk_modulus_at_300_K_GPa": 66, "heat_capacity_at_constant_pressure_at_300_K_J_per_K_mol_atoms": 24.3, "specific_heat_at_300_K_J_per_g_K": 0.231, "electrons_part_of_heat_capacity_J_per_K_mol_atoms": 0.3, "calculated_wavevectors": [{"at": "M", "percent_of_zone": 25.0, "modes_as_cm-1_and_gruneisen_parameter": [[29, 0.3], [44, 1.6], [52, 0.9], [60, 1.7], [62, 1.4], [70, 1.2], [75, 2.1], [83, 0.9], [87, 1.3], [90, 0.9], [92, 1.5], [96, 1.6], [99, 1.1], [101, 1.2], [102, 2.1], [102, 1.9], [112, 2.2], [122, 1.9], [144, 0.8], [147, 0.6], [156, 0.5], [158, 0.4], [163, 0.5], [180, 0.9], [180, 0.75], [180, 1.02], [184, 0.98], [186, 0.83], [193, 1.13], [198, 1.25], [210, 1.05], [210, 1.05], [214, 1.01], [217, 1.03], [231, 1.01], [231, 1.11], [234, 1.15], [241, 0.7], [244, 0.73], [245, 0.66], [246, 1.14], [247, 1.13]]}, {"at": "q = (1/2, 0, 1/4)", "percent_of_zone": 50.0, "modes_as_cm-1_and_gruneisen_parameter": [[55, 1.0], [65, 1.2], [65, 1.3], [69, 1.8], [85, 1.5], [86, 1.0], [91, 1.5], [92, 1.6], [95, 1.2], [96, 1.8], [104, 1.6], [105, 2.0], [109, 1.5], [112, 1.8], [112, 1.5], [119, 1.4], [120, 1.9], [128, 1.6], [148, 0.7], [149, 0.7], [153, 0.8], [161, 0.7], [167, 1.2], [168, 1.1], [177, 1.06], [182, 1.13], [183, 1.27], [188, 1.28], [191, 1.31], [196, 1.38], [207, 1.21], [207, 1.22], [210, 1.27], [211, 1.25], [229, 0.78], [230, 0.84], [231, 0.83], [233, 0.66], [236, 0.69], [236, 0.83], [251, 1.33], [253, 1.32]]}, {"at": "L", "percent_of_zone": 25.0, "modes_as_cm-1_and_gruneisen_parameter": [[76, 4.0], [76, 4.0], [80, 2.5], [80, 2.5], [80, 2.2], [80, 2.2], [100, 2.1], [100, 2.1], [104, 1.5], [104, 1.5], [109, 2.0], [109, 2.0], [127, 1.3], [127, 1.3], [130, 1.6], [130, 1.6], [134, 1.7], [134, 1.7], [158, 1.0], [158, 1.0], [162, 1.1], [162, 1.1], [170, 1.09], [170, 1.09], [176, 1.33], [176, 1.33], [178, 1.26], [178, 1.26], [184, 1.84], [184, 1.84], [211, 1.49], [211, 1.49], [211, 1.49], [211, 1.49], [228, 0.69], [228, 0.69], [230, 0.7], [230, 0.7], [230, 0.68], [230, 0.68], [259, 1.4], [259, 1.4]]}]}, "ground_state": {"method": "r²SCAN", "program": "dft", "energy_above_hull_meV_per_atom": 0, "magnetic_order": "none"}, "notes_on_the_results": {"notes": ["The wavevectors were chosen by the learned potentials PET-OMAD and PET-MAD, which give 12.1 and 13.2 × 10⁻⁶/K for the mean coefficient at 300 K, on structures that the potentials relaxed and DFT didn't. To judge by them, this set may miss the mean coefficient by 0.6 × 10⁻⁶/K, and an axis by 4.5.", "By 1300 K its length along an axis has changed by over 1.7%, beyond which this first-order theory isn't trusted. At face value, and if the crystal stays solid, its mean coefficient is 11.8 × 10⁻⁶/K at 1300 K, which isn't counted as a result.", "No mode at these wavevectors has a negative Grüneisen parameter.", "In DFT the crystal has no imaginary mode at the wavevectors that were calculated for these numbers, near the volume that zero-point motion gives it. The electrons are smeared by 0.25 eV, which can hide an instability that comes from states near the Fermi level. The crystal is stable throughout the zone in the learned potentials PET-OMAD, PET-MAD and PET-OMat, on structures that the potentials relaxed and DFT didn't.", "A separate calculation of its harmonic spectrum, by frozen waves, found no imaginary mode at its own wavevectors."]}, "run_times": {"this_property": ["The learned potential PET-OMAD, relaxation, and quasi-harmonic phonons in supercells (14-atom unit cell): 1.9 min on 4 vCPUs (Intel Xeon).", "The learned potential PET-MAD, relaxation, and quasi-harmonic phonons in supercells (14-atom unit cell): 2.5 min on 4 vCPUs (Intel Xeon).", "The learned potential PET-OMat, relaxation, and quasi-harmonic phonons in supercells (14-atom unit cell): 1.9 min on 4 vCPUs (Intel Xeon).", "r²SCAN single point, 18 runs (14 atoms, 176 k-points): 16 to 78 s each on 4 vCPUs, summing to 8.7 min.", "r²SCAN single point, 144 runs: from 20 s (28 atoms, 40 k-points) to 3.5 min (56 atoms, 24 k-points) on 16 vCPUs, summing to 3.3 h.", "Together these used 54 vCPU-hours."]}}